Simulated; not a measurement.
{"series": "AlH2F* → AlH2* + F*, on the clean faces of conductors", "what_changes": "the face", "about": "These values are gathered from the members' own records, and the series may have further members that aren't given here. A pair of members is compared in the methods that have both. The methods disagree on it if two put it in opposite orders, each by more than any stated margin, and it's otherwise too close to tell if one is within that margin. Signs are counted likewise. A percentage is null where the mean size is within the margin. Agreement between methods doesn't show that they're right.", "quantities": [{"quantity": "the reaction's energy, in eV", "methods_and_checks": ["Plane-wave PAW DFT. rev-vdW-DF2 made the structures and vibrations, from starts that learned potentials proposed, and r²SCAN+rVV10, optB88-vdW and RPBE are single points on those structures. optB88-vdW is close kin to rev-vdW-DF2, so their agreement shows little, and RPBE has no dispersion, so it binds large fragments too weakly. A star marks what is adsorbed. Each fragment is alone in its cell on a clean face, where a film that grows is crowded and rough. Energies are electronic, with no zero-point energy unless they say so. Against 9 binding energies of H, O and small molecules on Ru, Rh and Ir, derived from measurements, the mean absolute error was 0.33 eV (29% of the mean size) in rev-vdW-DF2, 0.49 (43%) in r²SCAN+rVV10, 0.33 (29%) in optB88-vdW and 0.29 (25%) in RPBE. In rev-vdW-DF2, all of them were too strong. RPBE's error is mostly that of NH₃ and two alkanes, which it binds too weakly or not at all. In rev-vdW-DF2, 7 differences between them of over 0.2 eV (0.61 on average) were 25% off, and 100% had the right sign. So rev-vdW-DF2 missed our pass mark (0.2 eV and 25%, with differences under 50% off and 85% right in sign). Trends between faces are barely tested. No measured case had a halogen, a precursor or a large ligand, or was on Mo or a compound. In all 26 whole reactions that were checked against tabulated enthalpies (of metal halides, carbonyls and RuO₄), all four methods put the way from the gaseous precursor to the film too far uphill, by a mean 1.6 to 1.9 eV a molecule (47% to 57% of the mean size). Their spread doesn't show this error, and how it's shared among the steps is unknown."], "members": [{"member": "Al₃Ta(110)", "rev-vdW-DF2": 0.64, "r²SCAN+rVV10": 0.73, "optB88-vdW": 0.66, "RPBE": 0.61}, {"member": "Al₃Ti(110)", "rev-vdW-DF2": 0.42, "r²SCAN+rVV10": 0.46, "optB88-vdW": 0.44, "RPBE": 0.41}, {"member": "CoAl(110)", "rev-vdW-DF2": 1.35, "r²SCAN+rVV10": 1.42, "optB88-vdW": 1.25, "RPBE": 1.47}, {"member": "D0₂₃-ZrAl₃(110)", "rev-vdW-DF2": 0.23, "r²SCAN+rVV10": 0.26, "optB88-vdW": 0.27, "RPBE": 0.23}, {"member": "IrAl(110)", "note": "AlH2F* is 1.47 eV higher in rev-vdW-DF2 in the lowest pose found with no bond past the usual limit. AlH2* is 0.77 eV higher in rev-vdW-DF2 in the lowest pose found with no bond past the usual limit.", "rev-vdW-DF2": 1.4, "r²SCAN+rVV10": 1.66, "optB88-vdW": 1.24, "RPBE": 1.4}, {"member": "Mo(110)", "rev-vdW-DF2": 0.81, "r²SCAN+rVV10": 0.78, "optB88-vdW": 0.78, "RPBE": 0.97}, {"member": "NiAl(100)", "rev-vdW-DF2": -0.1, "r²SCAN+rVV10": -0.1, "optB88-vdW": -0.15, "RPBE": -0.14}, {"member": "NiAl(110)", "rev-vdW-DF2": 0.81, "r²SCAN+rVV10": 0.91, "optB88-vdW": 0.8, "RPBE": 0.71}, {"member": "Ni₂Al₃(10-11)", "rev-vdW-DF2": 0.07, "r²SCAN+rVV10": 0.05, "optB88-vdW": 0.13, "RPBE": 0.09}, {"member": "Rh(111)", "note": "AlH2F* is 1.18 eV higher in rev-vdW-DF2 in the lowest pose found with no bond past the usual limit. AlH2* is 0.18 eV higher in rev-vdW-DF2 in the lowest pose found with no bond past the usual limit.", "rev-vdW-DF2": 2.23, "r²SCAN+rVV10": 2.28, "optB88-vdW": 2.18, "RPBE": 2.36}, {"member": "RhAl(110)", "rev-vdW-DF2": 1.2, "r²SCAN+rVV10": 1.36, "optB88-vdW": 1.08, "RPBE": 1.21}, {"member": "Ru(0001)", "rev-vdW-DF2": 1.83, "r²SCAN+rVV10": 1.9, "optB88-vdW": 1.8, "RPBE": 1.97}, {"member": "RuAl(100)", "rev-vdW-DF2": 0.3, "r²SCAN+rVV10": 0.58, "optB88-vdW": 0.29, "RPBE": 0.16}, {"member": "RuAl(110)", "rev-vdW-DF2": 1.52, "r²SCAN+rVV10": 1.71, "optB88-vdW": 1.44, "RPBE": 1.71}, {"member": "W(110)", "rev-vdW-DF2": 0.99, "r²SCAN+rVV10": 1.05, "optB88-vdW": 0.97, "RPBE": 1.14}, {"member": "γ-TiAl(110)", "note": "AlH2F* is 0.12 eV higher in rev-vdW-DF2 in the lowest pose found with no bond past the usual limit.", "rev-vdW-DF2": 0.48, "r²SCAN+rVV10": 0.53, "optB88-vdW": 0.45, "RPBE": 0.48}], "agreement": {"margin": 0.05, "all methods but RPBE": {"on_each_member's_sign": {"agree": 15, "disagree": 0, "too_close_to_tell": 1}, "on_each_pair's_order": {"agree": 112, "disagree": 1, "too_close_to_tell": 7}}, "all methods": {"on_each_member's_sign": {"agree": 15, "disagree": 0, "too_close_to_tell": 1}, "on_each_pair's_order": {"agree": 112, "disagree": 4, "too_close_to_tell": 4}}, "r²SCAN+rVV10 against rev-vdW-DF2": {"on_each_member's_sign": {"agree": 15, "disagree": 0, "too_close_to_tell": 1}, "on_each_pair's_order": {"agree": 114, "disagree": 1, "too_close_to_tell": 5}, "mean_difference": 0.0875, "mean_absolute_difference_as_percent_of_the_mean_size": 10.4, "mean_absolute_difference_in_changes_between_members_as_percent_of_their_mean_size": 13.1}, "optB88-vdW against rev-vdW-DF2": {"on_each_member's_sign": {"agree": 16, "disagree": 0}, "on_each_pair's_order": {"agree": 116, "disagree": 0, "too_close_to_tell": 4}, "mean_difference": -0.0344, "mean_absolute_difference_as_percent_of_the_mean_size": 5.8, "mean_absolute_difference_in_changes_between_members_as_percent_of_their_mean_size": 8.7}, "RPBE against rev-vdW-DF2": {"on_each_member's_sign": {"agree": 16, "disagree": 0}, "on_each_pair's_order": {"agree": 117, "disagree": 1, "too_close_to_tell": 2}, "mean_difference": 0.0375, "mean_absolute_difference_as_percent_of_the_mean_size": 8.6, "mean_absolute_difference_in_changes_between_members_as_percent_of_their_mean_size": 14.6}}}, {"quantity": "the barrier, as the rise from the reactants to the highest of them, the top and the products, in eV", "methods_and_checks": ["Plane-wave PAW DFT. rev-vdW-DF2 made the structures and vibrations, from starts that learned potentials proposed, and r²SCAN+rVV10, optB88-vdW and RPBE are single points on those structures. optB88-vdW is close kin to rev-vdW-DF2, so their agreement shows little, and RPBE has no dispersion, so it binds large fragments too weakly. A star marks what is adsorbed. Each fragment is alone in its cell on a clean face, where a film that grows is crowded and rough. Energies are electronic, with no zero-point energy unless they say so. Against 15 barriers of small molecules on Ru, Rh, Ir and NiAl, derived from measurements (three are those of functionals that match molecular beams, one of them RPBE), the mean absolute error was 0.41 eV (46% of the mean size) in rev-vdW-DF2, 0.50 (55%) in r²SCAN+rVV10, 0.35 (39%) in optB88-vdW and 0.16 (18%) in RPBE. On average rev-vdW-DF2 put the 7 from the gas 0.56 eV (77%) too low, the 5 splittings on the surface 0.29 eV (31%) too low and the 3 recombinations 0.28 eV (22%) too high. In rev-vdW-DF2, 29 differences between them of over 0.2 eV (0.87 on average) were 58% off, and 86% had the right sign. So rev-vdW-DF2 missed our pass mark (0.2 eV and 25%, with differences under 50% off and 85% right in sign). RPBE met it. Trends between faces are barely tested. No measured case had a halogen, a precursor or a large ligand, or was on Mo or a silicide. In all 26 whole reactions that were checked against tabulated enthalpies (of metal halides, carbonyls and RuO₄), all four methods put the way from the gaseous precursor to the film too far uphill, by a mean 1.6 to 1.9 eV a molecule (47% to 57% of the mean size). Their spread doesn't show this error, and how it's shared among the steps is unknown."], "members": [{"member": "Al₃Ta(110)", "rev-vdW-DF2": 0.64, "r²SCAN+rVV10": 0.73, "optB88-vdW": 0.66, "RPBE": 0.61}, {"member": "Al₃Ti(110)", "rev-vdW-DF2": 0.57, "r²SCAN+rVV10": 0.65, "optB88-vdW": 0.58, "RPBE": 0.53}, {"member": "CoAl(110)", "rev-vdW-DF2": 1.37, "r²SCAN+rVV10": 1.46, "optB88-vdW": 1.27, "RPBE": 1.49}, {"member": "D0₂₃-ZrAl₃(110)", "rev-vdW-DF2": 0.51, "r²SCAN+rVV10": 0.6, "optB88-vdW": 0.52, "RPBE": 0.47}, {"member": "IrAl(110)", "note": "AlH2F* is 1.47 eV higher in rev-vdW-DF2 in the lowest pose found with no bond past the usual limit. AlH2* is 0.77 eV higher in rev-vdW-DF2 in the lowest pose found with no bond past the usual limit. On a rigid slab the saddle has no imaginary mode, so its lowest one is left out of the rates.", "rev-vdW-DF2": 1.5, "r²SCAN+rVV10": 1.67, "optB88-vdW": 1.4, "RPBE": 1.7}, {"member": "Mo(110)", "rev-vdW-DF2": 1.03, "r²SCAN+rVV10": 1.07, "optB88-vdW": 0.99, "RPBE": 1.19}, {"member": "NiAl(100)", "rev-vdW-DF2": 0.39, "r²SCAN+rVV10": 0.47, "optB88-vdW": 0.37, "RPBE": 0.55}, {"member": "NiAl(110)", "rev-vdW-DF2": 0.82, "r²SCAN+rVV10": 0.97, "optB88-vdW": 0.81, "RPBE": 0.73}, {"member": "Ni₂Al₃(10-11)", "rev-vdW-DF2": 0.4, "r²SCAN+rVV10": 0.37, "optB88-vdW": 0.43, "RPBE": 0.36}, {"member": "RhAl(110)", "note": "On a rigid slab the saddle has no imaginary mode, so its lowest one is left out of the rates.", "rev-vdW-DF2": 1.38, "r²SCAN+rVV10": 1.52, "optB88-vdW": 1.27, "RPBE": 1.55}, {"member": "Ru(0001)", "rev-vdW-DF2": 1.93, "r²SCAN+rVV10": 2.03, "optB88-vdW": 1.88, "RPBE": 2.07}, {"member": "RuAl(100)", "rev-vdW-DF2": 0.77, "r²SCAN+rVV10": 1.05, "optB88-vdW": 0.77, "RPBE": 0.72}, {"member": "RuAl(110)", "rev-vdW-DF2": 1.52, "r²SCAN+rVV10": 1.71, "optB88-vdW": 1.44, "RPBE": 1.71}, {"member": "W(110)", "rev-vdW-DF2": 1.19, "r²SCAN+rVV10": 1.29, "optB88-vdW": 1.16, "RPBE": 1.29}, {"member": "γ-TiAl(110)", "note": "AlH2F* is 0.12 eV higher in rev-vdW-DF2 in the lowest pose found with no bond past the usual limit.", "rev-vdW-DF2": 0.61, "r²SCAN+rVV10": 0.68, "optB88-vdW": 0.56, "RPBE": 0.54}], "agreement": {"margin": 0.05, "all methods but RPBE": {"on_each_member's_sign": {"agree": 15, "disagree": 0}, "on_each_pair's_order": {"agree": 96, "disagree": 1, "too_close_to_tell": 8}}, "all methods": {"on_each_member's_sign": {"agree": 15, "disagree": 0}, "on_each_pair's_order": {"agree": 93, "disagree": 2, "too_close_to_tell": 10}}, "r²SCAN+rVV10 against rev-vdW-DF2": {"on_each_member's_sign": {"agree": 15, "disagree": 0}, "on_each_pair's_order": {"agree": 97, "disagree": 0, "too_close_to_tell": 8}, "mean_difference": 0.109, "mean_absolute_difference_as_percent_of_the_mean_size": 11.6, "mean_absolute_difference_in_changes_between_members_as_percent_of_their_mean_size": 13.8}, "optB88-vdW against rev-vdW-DF2": {"on_each_member's_sign": {"agree": 15, "disagree": 0}, "on_each_pair's_order": {"agree": 98, "disagree": 0, "too_close_to_tell": 7}, "mean_difference": -0.0347, "mean_absolute_difference_as_percent_of_the_mean_size": 4.5, "mean_absolute_difference_in_changes_between_members_as_percent_of_their_mean_size": 9.8}, "RPBE against rev-vdW-DF2": {"on_each_member's_sign": {"agree": 15, "disagree": 0}, "on_each_pair's_order": {"agree": 96, "disagree": 1, "too_close_to_tell": 8}, "mean_difference": 0.0587, "mean_absolute_difference_as_percent_of_the_mean_size": 10.9, "mean_absolute_difference_in_changes_between_members_as_percent_of_their_mean_size": 22.5}}}]}